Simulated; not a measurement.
{"formula": "Ni8N", "space_group": "Fm-3m", "property": "magnetic moments under pressure", "method": {"name": "r²SCAN, from cells of slightly less and more volume with the shape and atoms relaxed, at 0 K", "program": "dft", "known_error": "In our tests of r²SCAN on three strongly magnetic metals, the net moment's fall with pressure was within 12% of the measured one in two of them, but three times too small in YFe₂, and in 29 crystals whose d ln m/d ln V was 1 or more, another meta-GGA found no magnetic order in half, and typically differed by a factor of two in the rest."}, "notes": ["The remaining notes are on the crystal's structure and ground state.", "r²SCAN can give a metal moments that are too large, or that the real one lacks, and can choose the wrong order."], "structure": {"cell": {"a": 7.147}, "sites": [["Ni", "8c", 0.25, 0.25, 0.25], ["Ni", "24e", 0.2576, 0, 0], ["N", "4a", 0, 0, 0]], "relaxed_in": "r²SCAN", "starting_structure": "a guess, made by putting other elements into another crystal's structure, and relaxing or resizing it with learned potentials"}, "values": {"log_moment_slope_with_log_volume": 2.09, "hydrostatic_bulk_modulus_GPa": 220}, "ground_state": {"method": "r²SCAN", "program": "dft", "energy_above_hull_meV_per_atom": 79, "magnetic_order": "ferromagnetic"}, "notes_on_the_results": {"notes": ["With 2% less and more volume (steps of 0.02 in ln V), and the shape and atoms relaxed, in the same magnetic order, the pressure changes by +4.62 and −4.17 GPa, which is a bulk modulus of 220 GPa.", "The integral of the spin density's size, which is 0.46 μB per atom, changes by −3.73% when squeezed and by +4.62% when stretched, so d ln m/d ln V is 2.09. The net moment changes by −0.121 and +0.153 μB per formula unit.", "The remaining notes are on the crystal's structure and ground state.", "The crystal's relaxation began in space group I4/mmm with 9 atoms in the primitive cell, and ended within 0.03 Å of the higher symmetry of space group Fm-3m."]}, "run_times": {"this_property": ["r²SCAN relaxation in a fixed cell, 3 runs (9 atoms, 1,024 k-points, spin-polarised, 3 steps): 13 to 14 s each on 16 vCPUs (AMD EPYC), summing to 41 s."]}}